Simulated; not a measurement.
{"formula": "Sc2MgPt4Al", "space_group": "P4/mmm", "property": "orbital make-up of the electronic states", "method": {"name": "r²SCAN, with Löwdin's projections of the states", "program": "our DFT code", "known_error": "In our tests on 61 crystals, our DFT code and VASP agreed within 0.05 eV on a centre and 1 point on a share nine times in ten, but another choice of orbitals often changes a share by 10 to 60% of itself, and typically moves a centre by 0.1 eV, or by 0.3 for an early metal's d and 0.7 for a metal's p."}, "notes": ["Our DFT code projects the states on free atoms' orbitals, made orthogonal by Löwdin's method, and our own script averages over energy, so counts and shares are approximate.", "A shell's centre is the mean energy of the middle 80% of its filled states, over all its element's atoms, and its marks are the means around their 10% and 90% points. Its count includes its share of the bonds, so a formally empty shell has one too.", "Energies are from the Fermi level, and states are counted down to −12 eV, or −17 for Sc 3d and Al 3p. A shell may have gaps between its marks, so its centre is a mean and needn't be a level. Weight in a distant band can pull a mark far out, and the centre too.", "Densities of states are of both spins, and are converged to about 5%, except beside narrow peaks and in dips. Those at the Fermi level are averaged over about 0.1 eV, so beside a steep edge they take in its tail.", "The rest of the states lies in shells that aren't named, such as most elements' outer s, or in no orbital, as between the atoms. Most metals' empty p shells aren't projected on, so their neighbours' counts and shares take in part of that weight.", "The d shell of Sc is wide enough to take in part of the neighbours' states, so its weight in the filled states and at the Fermi level can be too high.", "These states are calculated without spin–orbit coupling, which would split Pt 5d."], "structure": {"cell": {"a": 4.681, "c": 5.933}, "sites": [["Sc", "1a", 0, 0, 0], ["Sc", "1d", 0.5, 0.5, 0.5], ["Mg", "1b", 0, 0, 0.5], ["Pt", "4i", 0, 0.5, 0.2448], ["Al", "1c", 0.5, 0.5, 0]], "relaxed_in": "r²SCAN", "starting_structure": "a calculated one from the Open Quantum Materials Database"}, "values": {"filled_shells": {"Sc 3d": {"electrons_per_atom": 1.9, "centre_eV": -3.21, "lower_mark_eV": -5.8, "upper_mark_eV": -0.4}, "Pt 5d": {"electrons_per_atom": 9.1, "centre_eV": -3.85, "lower_mark_eV": -5.4, "upper_mark_eV": -2.3}, "Al 3p": {"electrons_per_atom": 2.4, "centre_eV": -4.07, "lower_mark_eV": -6.7, "upper_mark_eV": -0.6}}, "states_at_the_fermi_level_per_eV_per_atom": 0.35, "mean_states_per_eV_per_atom_in_ranges_from_the_fermi_level": {"−1.5 to 0 eV": 0.35, "−0.3 to 0 eV": 0.36, "0 to 0.3 eV": 0.39, "0 to 1.5 eV": 0.48}, "shares_at_the_fermi_level_percent": {"Sc 3d": 34, "Pt 5d": 27, "Al 3p": 12, "the rest": 27}, "states_at_the_fermi_level_per_eV_per_atom_of_its_element": {"Sc 3d": 0.47, "Pt 5d": 0.19, "Al 3p": 0.34}}, "ground_state": {"method": "r²SCAN", "program": "our DFT code", "energy_above_hull_meV_per_atom": 38, "magnetic_order": "none"}, "notes_on_the_results": {"notes": ["Within 1.5 eV of the Fermi level the density of states, per eV and atom and averaged over about 0.1 eV, is highest (0.59) at +1.15 eV. Within 1.5 eV of the Fermi level it is lowest (0.33) at −1.35 eV."]}, "run_times": {"this_property": ["Our DFT code, r²SCAN single point with density of states (8 atoms, 384 k-points, 2,156-point k-mesh for the density of states): 36 s on 4 vCPUs (AMD EPYC)."]}}